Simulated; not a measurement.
{"formula": "SrAl2O4", "space_group": "P2_1", "property": "point defect", "of": {"defect": "interstitial H"}, "method": {"name": "HSE06 supercell at one k-point, with the atoms held where r²SCAN left them after a search in PBEsol, and corrected for its size", "program": "VASP 6.6.1, with our DFT code for the band gap and the permittivities, and pydefect 0.10.1 for the correction", "known_error": "Hydrogen's levels were 0.09 eV from measured ones on average in eight semiconductors, though in wide gaps it came out deep where a shallow state is also seen."}, "notes": ["Charges from +1 to −1 were calculated, in a supercell of 56 atoms whose images lie 9.6 Å apart. There, at one mean-value k-point, away from Γ, VASP relaxed eleven defect structures with PBEsol, and then, with r²SCAN, the best at each charge that the defect held. A relaxation stops, often at its first step in the second functional, once it is predicted to gain under 4 meV more in the first or 8 meV in the second, and that gain is counted. One that runs out of steps may have up to 50 meV left. The size correction (after Kumagai and Oba) uses a static permittivity of 7.1 to 10.6 by axis.", "Only its likeliest places were calculated, so a lower one may have been missed. Only the nearest neighbours are listed, so longer bonds may be left out.", "The remaining notes are on the crystal's structure and ground state.", "The gap in r²SCAN is typically 20 to 30% too narrow, by our tests."], "caution": "Some of these results are doubtful; see the notes after them.", "values": {"host_band_gap_eV": 5.95, "stable_charges": [1, -1], "transition_levels": [{"charges": "+1/-1", "above_valence_band_eV": 4.16, "below_conduction_band_eV": 1.79}]}, "structure": {"cell": {"a": 5.164, "b": 8.808, "c": 8.445, "beta": 93.5}, "sites": [["Sr", "2a", 0.199, 0, 0.0303], ["Sr", "2a", 0.2516, 0.9929, 0.4898], ["Al", "2a", 0.2, 0.323, 0.32], ["Al", "2a", 0.2222, 0.3247, 0.7082], ["Al", "2a", 0.2713, 0.6547, 0.2], ["Al", "2a", 0.2883, 0.662, 0.8099], ["O", "2a", 0.0623, 0.1985, 0.8287], ["O", "2a", 0.0979, 0.8276, 0.7941], ["O", "2a", 0.1016, 0.5093, 0.7322], ["O", "2a", 0.1181, 0.275, 0.5131], ["O", "2a", 0.3439, 0.5027, 0.3282], ["O", "2a", 0.3541, 0.6064, 0.0082], ["O", "2a", 0.4083, 0.1769, 0.2687], ["O", "2a", 0.4369, 0.8218, 0.2639]], "relaxed_in": "r²SCAN", "starting_structure": "a measured one from the Crystallography Open Database"}, "ground_state": {"method": "r²SCAN", "program": "our DFT code", "energy_above_hull_meV_per_atom": 0, "magnetic_order": "none"}, "notes_on_the_results": {"notes": ["VASP then ran HSE06 on four of the defect's structures and on the perfect cell, with the atoms held. Those are the states that were stable in r²SCAN or might become so, and the hybrid hasn't tested any other charge. The valence-band top is the perfect cell's highest level, moved by r²SCAN's step from its k-point to the true top, and the gap of 6.0 eV is HSE06's by our DFT code.", "As the Fermi level rises through the gap, the defect's charge goes from +1 to −1. (+1/−1) lies 4.16 eV above the valence-band top and 1.79 eV below the conduction-band bottom. It takes more than one electron at once (negative U), and there the charge 0 lies 1.26 eV higher.", "Counting from the valence-band top, the study from r²SCAN's energies, in the same gap, has (+1/−1) at 4.08 eV.", "At a charge of +1, it has 1 O at 0.99 Å. At a charge of −1, it has 2 Al at 1.85 to 1.90 Å and 2 Sr at 2.35 to 2.64 Å.", "HSE06 often makes so wide a gap too narrow, by a few tenths of an eV or, in the widest, by over 2 eV, so levels may lie further from one edge or both than is given, and one just inside the true gap may be missed."]}, "run_times": {"this_property": ["Our DFT code, r²SCAN single point (28 atoms, 24 k-points): 19 s on 4 vCPUs (AMD EPYC).", "Our DFT code, HSE06 single point with band energies (28 atoms, 16 k-points, bands at 1 k-point): 72 s on 16 vCPUs (AMD EPYC).", "Our DFT code, r²SCAN single point with band energies (28 atoms, 54 k-points, bands at 4 k-points): 8 s on 16 vCPUs (AMD EPYC).", "Our DFT code, r²SCAN DFPT Γ-point phonons, permittivity and Born charges with their ground state (28 atoms, 24 k-points, further k-points of its own for the field's response): 69 s on 16 vCPUs (AMD EPYC).", "pydefect, finite-size charge corrections, 18 runs: 2 to 3 s each on 4 vCPUs (AMD EPYC), summing to 46 s.", "Its runs, timed or not, include those on the perfect crystal, and the semilocal search for the defect's structures."]}}